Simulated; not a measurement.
{"formula": "Y5CuGa4", "space_group": "P4/mmm", "property": "optical response and colour of a metal", "method": {"name": "r²SCAN", "program": "dft", "known_error": "In our tests on 21 metals, its reflectance near 633 nm missed the measured one by 4 percentage points in the median, but by 19 to 28 in copper, TiN and AuAl₂, and in an earlier test by 38 in VN."}, "notes": ["The spectrum is that of independent particles, without local fields or spin–orbit coupling. The free electrons' damping isn't calculated, but taken as 0.1 eV. The transitions between bands are smeared by 0.1 eV, and their lifetimes, which would smooth peaks and dips, are left out.", "A reflectance is a flat surface's at normal incidence, and the colour is that of its mirror reflection in daylight. They and ε are means over polarisations. The film is free-standing and has that mean ε, and the sunlight is AM1.5G. The sphere is far smaller than the wavelength, and a value for a range is a mean over photon energy.", "The lowest plasmon is taken as the first energy at which ε₁ rises through zero with an ε₂ under 2, or under 5 if that zero is sharp. The strongest peak of energy loss can lie far higher. Over 8 eV ε₁ often grazes zero, so the plasmon can be many eV wide, and another zero could have counted. Its energy hasn't been tested against measurement."], "values": {"unscreened_plasma_energy_of_free_electrons_eV": 3.23, "least_unscreened_plasma_energy_over_polarisations_eV": 2.4, "polarisation_of_plasmon_and_onset": "across c", "lowest_plasmon_eV": 13.44, "interband_onset_eV": null, "reflectance_percent": {"450 nm": 61, "550 nm": 58, "633 nm": 60, "650 nm": 60}, "permittivity_at_633_nm": {"ε1": -2.3, "ε2": 26}, "interband_ε2": {"0.5 eV": 29, "0.75 eV": 25, "1 eV": 28, "1.25 eV": 39, "1.5 eV": 33, "2 eV": 25, "3 eV": 14, "5 eV": 5.7}, "plasmonic_quality_−ε1/ε2_at_633_nm": 0.09, "colour_CIELAB": {"L*": 81, "a*": 1, "b*": -1, "C*": 2}, "sunlight_absorbed_by_an_opaque_piece_percent": 41, "daylight_through_a_10_nm_film_percent": 19, "width_of_hyperbolic_range_eV": 0.0, "absorption_of_a_small_sphere_in_water_um2_per_um3": {"400 to 700 nm": 14, "700 to 1350 nm": 3.7}, "mean_interband_ε2_from_800_to_2500_nm": 30}, "structure": {"cell": {"a": 3.535, "c": 17.887}, "sites": [["Y", "1a", 0, 0, 0], ["Y", "2g", 0, 0, 0.2022], ["Y", "2g", 0, 0, 0.4049], ["Cu", "1d", 0.5, 0.5, 0.5], ["Ga", "2h", 0.5, 0.5, 0.1007], ["Ga", "2h", 0.5, 0.5, 0.3043]], "relaxed_in": "r²SCAN", "starting_structure": "a guess, made by putting other elements into a known structure and scaling its cell"}, "ground_state": {"method": "r²SCAN", "program": "dft", "energy_above_hull_meV_per_atom": 99, "magnetic_order": "none"}, "notes_on_the_results": {"notes": ["The free electrons' plasma energy is 3.23 eV (3.6 across c and 2.4 along c). The plasmon is given for light polarised across c, where the crystal conducts best. That polarisation's ε₁ first rises through zero at 0.68 eV, but with an ε₂ of 22 that is too damped to count as a plasmon. The lowest zero that is sharp, or has little loss, is the plasmon at 13.44 eV.", "Up to 8 eV, the mean ε₂ of the transitions between bands has a local peak of 39 at 1.3 eV. For light polarised across c, the ε₂ of the transitions between bands is already over 1 at 0.3 eV, the lowest energy that is looked at, so no onset is given. A clear window, in which it stays under 1 just above the plasmon, is looked for only where the plasmon lies under 5 eV.", "At 633 nm, depending on the polarisation, it reflects 60% across c and 58% along c, a contrast of 2 points.", "The absorption of a small sphere of it in water has no strong, clear peak between 0.5 and 5 eV, but rises to 89 μm² per μm³ by 5 eV. The sphere's plasmon needs ε₁ near −3.5 and a small ε₂.", "From 1.31 eV to 1.57 eV, ε₁ is negative for one polarisation and positive for another, and that is the widest of several such stretches. But to count as hyperbolic it has to be larger in size than ε₂ in both, and no such range is 0.05 eV wide. Within that stretch it comes nearest at 1.40 eV, where ε is 9.4 + 37i across c and −2.0 + 33i along c."]}, "run_times": {"this_property": ["r²SCAN single point with independent-particle optics (10 atoms, 288 k-points, 155 bands, k·p interpolation between the k-points): 1.9 min on 4 vCPUs (AMD EPYC)."]}}